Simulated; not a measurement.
{"step": "Ru(tmm)* → Ru(CH2C(CH)CH2)* + H*", "abbreviations": {"tmm": "trimethylenemethane, C4H6"}, "face": "RuAl(110)", "about": "Part of a network of reactions for the thermal atomic layer deposition of RuAl on itself. The slab was cut from the crystal at rev-vdW-DF2's lattice (a = 2.993 Å), and is 6.3 Å thick, with its lowest 50% of atoms held and Al and Ru outermost. In rev-vdW-DF2 its surface energy is 42% above that of the lowest face that was tried, (100), at chemical potentials midway between those of the film's equilibria with its two neighbouring solids. In rev-vdW-DF2's tests of this slab with Cl, CO and an adatom, a finer k-mesh than the energies' moved an energy of adsorption by up to 0.007 eV (0.4%), a wider cell (where the site was the same) by 0.01 eV (0.6%), and more held layers by 0.05 eV (2.7%), where the percentages are of those energies' mean size. The clean slab has no moment in rev-vdW-DF2, but r²SCAN+rVV10 has a magnetic state that is 1 meV an atom lower, which isn't used.", "method": "Plane-wave PAW DFT in our DFT code. rev-vdW-DF2 made the structures and vibrations, from starts that learned potentials proposed, and r²SCAN+rVV10, optB88-vdW and RPBE are single points on those structures. optB88-vdW is close kin to rev-vdW-DF2, so their agreement shows little, and RPBE has no dispersion, so it binds large fragments too weakly. A star marks what is adsorbed. Each fragment is alone in its cell on a clean face, where a film that grows is crowded and rough. Energies are electronic, with no zero-point energy unless they say so. The slab is Al32Ru32, with its lowest 32 atoms held, in a cell of 1.01 nm² by 22.5 Å, with a dipole correction. Its k-mesh is 2×2 shifted for structures and 3×3 for energies, which are extrapolated from a Gaussian smearing of 0.2 eV. Each energy had a search for lower electronic states. rev-vdW-DF2's also tested for a magnet, and the other methods have spin only where it found one. Wavenumbers are with the slab held still, so by the reduced mass the stretch of a bond to one of its atoms is too low, by up to about half where that atom is much the lighter. Reactants and products are each at their lowest found, and apart, from runs that aren't among those timed here. Atoms count as bonded within 1.22 times the sum of their covalent radii plus 0.1 Å, and hollows of different stacking aren't told apart.", "search": "The learned potential PET-MAD began 18 scans and 40 guesses with the bonds half made, and refined the lowest, which it also tried at 24 other places. Another learned potential climbed from 32 copies of the lowest tops. DFT tried 2 of the lowest paths, and a lower one may exist. Moves between sites and conformers are taken to be faster than the step. One calculator jumped between all these structures, which is the likely cause of any warning on its trajectory's energy.", "known_errors": ["Against 15 barriers of small molecules on Ru, Rh, Ir and NiAl, derived from measurements (three are those of functionals that match molecular beams, one of them RPBE), the mean absolute error was 0.41 eV (46% of the mean size) in rev-vdW-DF2, 0.50 (55%) in r²SCAN+rVV10, 0.35 (39%) in optB88-vdW and 0.16 (18%) in RPBE. On average rev-vdW-DF2 put the 7 from the gas 0.56 eV (77%) too low, the 5 splittings on the surface 0.29 eV (31%) too low and the 3 recombinations 0.28 eV (22%) too high. In rev-vdW-DF2, 29 differences between them of over 0.2 eV (0.87 on average) were 58% off, and 86% had the right sign. So rev-vdW-DF2 missed our pass mark (0.2 eV and 25%, with differences under 50% off and 85% right in sign). RPBE met it. Trends between faces are barely tested. No measured case had a halogen, a precursor or a large ligand, or was on Mo or a silicide.", "In all 26 whole reactions that were checked against tabulated enthalpies (of metal halides, carbonyls and RuO₄), all four methods put the way from the gaseous precursor to the film too far uphill, by a mean 1.6 to 1.9 eV a molecule (47% to 57% of the mean size). Their spread doesn't show this error, and how it's shared among the steps is unknown.", "A random 162 steps were searched again on PET-MAD alone, about three times as hard and from another seed. In rev-vdW-DF2 its top was over 0.1 eV lower (about 14% of a typical barrier) in 24, and that much higher in 11. Only 10 of the lower ones were converged saddles that lead to the products, and those were at most 0.5 eV lower.", "As a test of the program alone, VASP made r²SCAN+rVV10 single points on the same structures for 1099 steps of smaller fragments without spin. Its barriers differed from our DFT code's by a mean 0.004 eV (0.6% of their mean size), and by at most 0.03."], "outcome": "The top is a saddle that was converged on DFT's forces, with a negative curvature along its mode. DFT relaxations from its two sides gave the structures before and after it. Those could stop at 0.05 eV/Å, so either may be a shelf and no true minimum.", "top_above_the_reactants_eV": {"rev-vdW-DF2": 0.28, "r²SCAN+rVV10": 0.29, "optB88-vdW": 0.33, "RPBE": 0.32, "range": "0.05 eV, 16% of their mean size (0.05 eV without RPBE)"}, "reaction_energy_eV": {"rev-vdW-DF2": -0.18, "r²SCAN+rVV10": -0.26, "optB88-vdW": -0.13, "RPBE": -0.13, "range": "0.13 eV, 74% of their mean size (0.13 eV without RPBE)", "signs": "agree"}, "rates": {"about": "By transition-state theory, at kT/h over the highest in free energy of the top and the two sides, with no tunnelling, diffusion or count of equivalent paths. Where two fragments meet, a constant is per site, and is to be multiplied by both coverages. The adsorbate's atoms vibrate harmonically on a rigid slab, with imaginary modes and those under 50 cm⁻¹ raised to that, which understates the entropy of what is loosely bound.", "°C": [200, 300, 400], "forward": {"rev-vdW-DF2_zero_point_change_to_the_top_eV": -0.13, "rev-vdW-DF2_prefactor_over_the_top_at_300_°C_per_s": "7.5e+12", "log10_rate_constant_per_s": {"rev-vdW-DF2": [11.2, 11.6, 11.8], "r²SCAN+rVV10": [11.1, 11.5, 11.7], "optB88-vdW": [10.6, 11.1, 11.4], "RPBE": [10.7, 11.1, 11.5], "range": [0.6, 0.5, 0.4], "range_without_RPBE": [0.6, 0.5, 0.4]}}, "backward": {"rev-vdW-DF2_zero_point_change_to_the_top_eV": -0.01, "rev-vdW-DF2_prefactor_over_the_top_at_300_°C_per_s": "9.7e+12", "log10_rate_constant_per_s": {"rev-vdW-DF2": [8.1, 9.0, 9.6], "r²SCAN+rVV10": [7.1, 8.2, 9.0], "optB88-vdW": [8.1, 9.0, 9.6], "RPBE": [8.2, 9.1, 9.7], "range": [1.1, 0.9, 0.7], "range_without_RPBE": [1.0, 0.8, 0.6]}}}, "in_rev-vdW-DF2": {"apart": {"Ru(tmm)*": "Ru to 2 Al and 2 Ru; C to 1 Ru (×2); C to 2 Ru; H to 1 Ru", "Ru(CH2C(CH)CH2)*": "Ru to 2 Al and 2 Ru; C to 1 Al and 2 Ru; C to 1 Ru (×2)", "H*": "H to 2 Ru"}, "along_the_path": {"before": {"eV_against_the_top_on_the_structures_mesh": -0.28, "parting_C6–H8_Å": 1.16, "bonded": "Ru to 2 Al and 2 Ru; C to 1 Ru (×2); C to 2 Ru; H to 1 Ru"}, "top": {"eV_against_the_top_on_the_structures_mesh": 0.0, "parting_C6–H8_Å": 1.62, "bonded": "Ru to 2 Al and 2 Ru; C to 1 Ru (×2); C to 1 Al and 2 Ru; H to 1 Ru"}, "after": {"eV_against_the_top_on_the_structures_mesh": -0.49, "parting_C6–H8_Å": 2.96, "bonded": "Ru to 2 Al and 2 Ru; C to 1 Ru (×2); C to 1 Al and 2 Ru; H to 2 Ru"}}, "at_the_top": {"bonds_to_the_slab_Å": {"Ru1–Ru(s)": [2.33, 2.39], "Ru1–Al(s)": [2.46, 3.06], "C5–Ru(s)": [2.18], "C6–Ru(s)": [2.08, 2.21], "C6–Al(s)": [2.52], "H8–Ru(s)": [1.67], "C9–Ru(s)": [2.23]}, "own_bonds_Å": {"Ru1–C2": 2.06, "C2–C5": 1.51, "C5–C6": 1.46, "C5–C9": 1.43}, "bader_charge_e": -1.06, "bader_charges_e": {"Ru1": -0.28, "C2": -0.23, "C5": -0.09, "C6": -0.37, "C9": -0.14}, "work_function_eV": {"clean": 4.91, "with_it": 4.23}, "d_band_centre_of_the_bonded_atoms_when_clean_eV": -0.83, "largest_move_of_a_slab_atom_Å": 0.31, "wavenumbers_cm-1": "777i 100 109 155 193 207 239 332 343 375 399 466 548 560 599 730 813 886 899 966 1004 1025 1141 1262 1281 1338 1433 1792 2818 2891 2908 3010 3086", "structure_Å": "Ru1 0.00 0.00 1.68; C2 1.31 -1.24 2.67; H3 1.94 -0.48 3.17; H4 0.56 -1.63 3.39; C5 2.19 -2.38 2.22; C6 3.55 -2.24 1.70; H7 4.32 -2.75 2.31; H8 4.02 -0.68 1.77; C9 1.84 -3.76 2.43; H10 2.61 -4.45 2.79; H11 0.83 -4.00 2.77; Al(s) -2.08 1.56 0.07; Al(s) 1.48 -0.95 -0.04; Ru(s) 0.56 1.59 -0.01; Ru(s) -1.26 -0.96 -0.03; Ru(s) 2.31 -3.37 0.28; Al(s) 4.92 -3.44 -0.04; Ru(s) 4.03 -0.97 0.13"}}, "run_times": ["a search for a fragment's poses with the learned potential PET-MAD (75 atoms): 461 s on 16 vCPUs (AMD EPYC).", "a search for a step's saddles with the learned potential PET-MAD (75 atoms): 516 s on 16 vCPUs (AMD EPYC).", "rev-vdW-DF2 search for a saddle and its ends in our DFT code, with the learned potential PET-MAD choosing the steps, 2 runs (75 atoms): 375 to 416 s each on 16 vCPUs (AMD EPYC).", "rev-vdW-DF2 relaxation of a slab in our DFT code (64 atoms): 22 s on 16 vCPUs (AMD EPYC).", "rev-vdW-DF2 single point on a slab in our DFT code, with a search for lower electronic states, 3 runs (64 to 75 atoms): 40 to 593 s each on 16 vCPUs (Intel Xeon).", "r²SCAN+rVV10 single point on a slab in our DFT code, with a search for lower electronic states, 2 runs (64 to 75 atoms): 60 to 168 s each on 16 vCPUs (AMD EPYC).", "optB88-vdW single point on a slab in our DFT code, with a search for lower electronic states, 2 runs (64 to 75 atoms): 33 to 61 s each on 16 vCPUs (AMD EPYC, Intel Xeon).", "RPBE single point on a slab in our DFT code, with a search for lower electronic states, 2 runs (64 to 75 atoms): 22 to 59 s each on 16 vCPUs (Intel Xeon).", "searches for saddles and their ends with a learned potential, and not DFT (75 atoms): 26 s on one shared H100.", "rev-vdW-DF2 force constants of an adsorbate by finite differences in our DFT code, 2 runs (75 atoms): 314 to 319 s each on 16 vCPUs (AMD EPYC)."]}